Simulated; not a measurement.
{"formula": "CaSiTeO6", "space_group": "P312", "property": "surface energy and band edges", "of": {"face": "(1 1 -2 0)", "termination": "O, with O at 0.14 Å and O at 0.38 Å beneath it as cut"}, "method": {"name": "r²SCAN on a slab, with HSE06 for the band edges that are marked so", "program": "dft", "known_error": "In our tests on ten faces, ionisation energies were on average 0.4 eV off in HSE06 and 0.8 in r²SCAN, and up to 1.1 and 1.7 too low (MgO), and seven faces' affinities 0.3 and 0.4 eV off on average, and up to 0.9 and 1.2; the surface energy is untested."}, "notes": ["The band edges are the crystal's own, and leave out the face's states in the gap.", "The cut breaks 4.6 Ca–O (2.38 Å), 4.6 Si–O (1.80 Å) and 4.6 Te–O (1.92 Å) bonds per nm², for the two new faces together.", "The slab is bare and stoichiometric. A learned potential (PET-OMat) chose its cut and starting positions, from which r²SCAN relaxed it, with its middle held. A reconstruction may have been missed.", "The values leave out spin–orbit coupling.", "The remaining notes are on the crystal's structure and ground state.", "The gap in r²SCAN is typically 20 to 30% too narrow, by our tests."], "caution": "Some of these results are doubtful; see the notes after them.", "structure": {"cell": {"a": 4.921, "c": 5.077}, "sites": [["Ca", "1a", 0, 0, 0], ["Si", "1d", "1/3", "2/3", 0.5], ["Te", "1f", "2/3", "1/3", 0.5], ["O", "6l", 0.019, 0.3848, 0.7034]], "relaxed_in": "r²SCAN", "starting_structure": "a calculated one, made by putting other elements into a structure from the Materials Project or the Crystallography Open Database and relaxing it with the learned potential PET-OMat", "slab": {"atoms": 72, "thickness_A": 19.7, "surface_cell": {"a": 5.08, "b": 8.52, "gamma": 90.0}}}, "values": {"surface_energy_J_per_m2": 1.46, "ionisation_energy_eV": 8.26, "electron_affinity_eV": 3.97, "ionisation_energy_hse06_eV": 9.1, "electron_affinity_hse06_eV": 3.63, "gap_at_face_eV": 2.19, "filled_surface_states_above_valence_top_eV": 1.19, "empty_surface_states_below_conduction_bottom_eV": 0.91, "tensile_surface_stress_averaged_over_directions_N_per_m": 1.1, "outer_atoms_move_out_from_slab_middle_A": {"O": 0.08}}, "ground_state": {"method": "r²SCAN", "program": "dft", "energy_above_hull_meV_per_atom": 10, "magnetic_order": "none"}, "notes_on_the_results": {"notes": ["The face's states suggest that broken Si–O bonds are left dangling, and a face that rebonds can have a far lower energy and other band edges."]}, "run_times": {"this_property": ["The learned potential PET-OMat, first guess at the structure, which DFT may not use (9 atoms): 11 s on 4 vCPUs (Intel Xeon).", "The learned potential PET-OMat, screening and relaxations of candidate slabs, 5 runs (at most 128 atoms): from 2.0 min (1 face) to 11 min (13 faces) on 16 vCPUs, summing to 21 min.", "r²SCAN single point, 11 runs: from 18 s (54 atoms, 9 k-points, cell with vacuum) to 2.4 min (54 atoms, 88 k-points, cell with vacuum) on 16 vCPUs (AMD EPYC), summing to 9.5 min.", "r²SCAN single point, 6 runs: from 7 s (9 atoms, 120 k-points) to 47 s (54 atoms, 6 k-points, cell with vacuum) on 4 vCPUs, summing to 2.8 min.", "r²SCAN single point, 3 runs: from 10 s (9 atoms, 126 k-points) to 2.1 min (9 atoms, 1,760 k-points) on 4 vCPUs, summing to 2.9 min.", "r²SCAN relaxation in a fixed cell, 6 runs (cell with vacuum): from 27 s (54 atoms, 6 k-points, 6 steps) to 43 s (81 atoms, 6 k-points, 6 steps) on 16 vCPUs (AMD EPYC), summing to 3.5 min.", "r²SCAN single point with band energies, 3 runs (cell with vacuum): from 61 s (72 atoms, 12 k-points, bands at 22 k-points) to 74 s (81 atoms, 9 k-points, bands at 16 k-points) on 16 vCPUs (AMD EPYC), summing to 3.4 min.", "r²SCAN single point with band energies, 2 runs (9 atoms, bands at 1 k-point): 7 s (4×4×4 k-mesh) and 8 s (81 k-points) on 4 vCPUs (AMD EPYC).", "HSE06 single point with band energies (9 atoms, 4×4×4 k-mesh, bands at 4 k-points): 27 s on 16 vCPUs (AMD EPYC).", "HSE06 single point, 3 runs (cell with vacuum): from 44 s (54 atoms, 4 k-points) to 63 s (45 atoms, 6 k-points) on 16 vCPUs (AMD EPYC), summing to 2.8 min.", "Together these used 11 vCPU-hours.", "These runs were for 5 cuts of its faces together."]}}